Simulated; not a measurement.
{"formula": "NiIn2SnTe", "space_group": "P4/mmm", "property": "orbital make-up of the electronic states", "method": {"name": "r²SCAN+rVV10, with Löwdin's projections of the states", "program": "our DFT code", "known_error": "In our tests on 61 crystals, our DFT code and VASP agreed within 0.05 eV on a centre and 1 point on a share nine times in ten, but another choice of orbitals often changes a share by 10 to 60% of itself, and typically moves a centre by 0.1 eV, or by 0.3 for an early metal's d and 0.7 for a metal's p."}, "notes": ["Our DFT code projects the states on free atoms' orbitals, made orthogonal by Löwdin's method, and our own script averages over energy, so counts and shares are approximate.", "A shell's centre is the mean energy of the middle 80% of its filled states, over all its element's atoms, and its marks are the means around their 10% and 90% points. Its count includes its share of the bonds, so a formally empty shell has one too.", "Energies are from the Fermi level, and states are counted down to −12 eV, or −17 for In 5s, In 5p, Sn 5s, Sn 5p, Te 5s and Te 5p. A shell may have gaps between its marks, so its centre is a mean and needn't be a level. Weight in a distant band can pull a mark far out, and the centre too.", "Densities of states are of both spins, and are converged to about 5%, except beside narrow peaks and in dips. Those at the Fermi level are averaged over about 0.1 eV, so beside a steep edge they take in its tail.", "The rest of the states lies in shells that aren't named, such as most elements' outer s, or in no orbital, as between the atoms. Most metals' empty p shells aren't projected on, so their neighbours' counts and shares take in part of that weight.", "These states are calculated without spin–orbit coupling, which would split In 5p, Sn 5p and Te 5p."], "structure": {"cell": {"a": 5.011, "c": 4.909}, "sites": [["Ni", "1a", 0, 0, 0], ["In", "2f", 0, 0.5, 0], ["Sn", "1b", 0, 0, 0.5], ["Te", "1d", 0.5, 0.5, 0.5]], "relaxed_in": "r²SCAN+rVV10", "starting_structure": "a calculated one from the Alexandria database"}, "values": {"filled_shells": {"Ni 3d": {"electrons_per_atom": 8.9, "centre_eV": -2.24, "lower_mark_eV": -3.2, "upper_mark_eV": -1.4}, "In 5s": {"electrons_per_atom": 1.4, "centre_eV": -4.47, "lower_mark_eV": -7.3, "upper_mark_eV": -0.8}, "In 5p": {"electrons_per_atom": 1.7, "centre_eV": null, "lower_mark_eV": null, "upper_mark_eV": -0.6}, "Sn 5s": {"electrons_per_atom": 1.6, "centre_eV": -6.96, "lower_mark_eV": -8.9, "upper_mark_eV": -2.5}, "Sn 5p": {"electrons_per_atom": 2.2, "centre_eV": -3.35, "lower_mark_eV": null, "upper_mark_eV": -1.0}, "Te 5s": {"electrons_per_atom": 1.8, "centre_eV": -10.65, "lower_mark_eV": -11.4, "upper_mark_eV": -6.3}, "Te 5p": {"electrons_per_atom": 4.4, "centre_eV": -2.0, "lower_mark_eV": -5.0, "upper_mark_eV": -0.6}}, "states_at_the_fermi_level_per_eV_per_atom": 0.22, "mean_states_per_eV_per_atom_in_ranges_from_the_fermi_level": {"−1.5 to 0 eV": 0.63, "−0.3 to 0 eV": 0.35, "0 to 0.3 eV": 0.14, "0 to 1.5 eV": 0.29}, "shares_at_the_fermi_level_percent": {"In 5p": 27, "Te 5p": 21, "Ni 3d": 20, "Sn 5p": 11, "In 5s": 11, "Sn 5s": 5, "the rest": 4}, "states_at_the_fermi_level_per_eV_per_atom_of_its_element": {"Ni 3d": 0.22, "In 5s": 0.058, "In 5p": 0.15, "Sn 5s": 0.055, "Sn 5p": 0.13, "Te 5s": 0.004, "Te 5p": 0.24}}, "ground_state": {"method": "r²SCAN+rVV10", "program": "our DFT code", "energy_above_hull_meV_per_atom": 139, "magnetic_order": "none"}, "notes_on_the_results": {"notes": ["Part of In 5p lies far down, among the s bands, which pull its lower mark down to −9.5 eV, and can pull its centre too, which comes out at −3.58 eV, so neither is given as a value.", "Part of Sn 5p lies far down, among the s bands, which pull its lower mark down to −7.1 eV, so that isn't given as a value.", "Within 1.5 eV of the Fermi level the density of states, per eV and atom and averaged over about 0.1 eV, is highest (1.09) at the lower end of that range. Within 1.5 eV of the Fermi level it is lowest (0.13) at +0.20 eV."]}, "run_times": {"this_property": ["Our DFT code, r²SCAN+rVV10 single point with density of states (5 atoms, 7×7×7 k-mesh, 2,366-point k-mesh for the density of states): 27 s on 4 vCPUs (AMD EPYC)."]}}